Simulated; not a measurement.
{"formula": "ScPd2Al", "space_group": "Fm-3m", "property": "orbital make-up of the electronic states", "method": {"name": "r²SCAN, with Löwdin's projections of the states", "program": "our DFT code", "known_error": "In our tests on 61 crystals, our DFT code and VASP agreed within 0.05 eV on a centre and 1 point on a share nine times in ten, but another choice of orbitals often changes a share by 10 to 60% of itself, and typically moves a centre by 0.1 eV, or by 0.3 for an early metal's d and 0.7 for a metal's p."}, "notes": ["Our DFT code projects the states on free atoms' orbitals, made orthogonal by Löwdin's method, and our own script averages over energy, so counts and shares are approximate.", "A shell's centre is the mean energy of the middle 80% of its filled states, over all its element's atoms, and its marks are the means around their 10% and 90% points. Its count includes its share of the bonds, so a formally empty shell has one too.", "Energies are from the Fermi level, and states are counted down to −12 eV, or −17 for Sc 3d and Al 3p. A shell may have gaps between its marks, so its centre is a mean and needn't be a level. Weight in a distant band can pull a mark far out, and the centre too.", "Densities of states are of both spins, and are converged to about 5%, except beside narrow peaks and in dips. Those at the Fermi level are averaged over about 0.1 eV, so beside a steep edge they take in its tail.", "The rest of the states lies in shells that aren't named, such as most elements' outer s, or in no orbital, as between the atoms. Most metals' empty p shells aren't projected on, so their neighbours' counts and shares take in part of that weight.", "The d shell of Sc is wide enough to take in part of the neighbours' states, so its weight in the filled states and at the Fermi level can be too high."], "caution": "The crystal's structure or ground state is in some doubt; see the notes after the results.", "values": {"filled_shells": {"Sc 3d": {"electrons_per_atom": 1.7, "centre_eV": -2.79, "lower_mark_eV": -5.5, "upper_mark_eV": -0.3}, "Pd 4d": {"electrons_per_atom": 9.3, "centre_eV": -3.71, "lower_mark_eV": -5.0, "upper_mark_eV": -2.3}, "Al 3p": {"electrons_per_atom": 2.4, "centre_eV": -3.07, "lower_mark_eV": -5.5, "upper_mark_eV": -0.4}}, "states_at_the_fermi_level_per_eV_per_atom": 0.46, "mean_states_per_eV_per_atom_in_ranges_from_the_fermi_level": {"−1.5 to 0 eV": 0.43, "−0.3 to 0 eV": 0.49, "0 to 0.3 eV": 0.44, "0 to 1.5 eV": 0.43}, "shares_at_the_fermi_level_percent": {"Sc 3d": 33, "Al 3p": 27, "Pd 4d": 25, "the rest": 15}, "states_at_the_fermi_level_per_eV_per_atom_of_its_element": {"Sc 3d": 0.61, "Pd 4d": 0.23, "Al 3p": 0.51}}, "structure": {"cell": {"a": 6.342}, "sites": [["Sc", "4a", 0, 0, 0], ["Pd", "8c", 0.25, 0.25, 0.25], ["Al", "4b", 0.5, 0.5, 0.5]], "relaxed_in": "r²SCAN", "starting_structure": "a calculated one from the Materials Project"}, "ground_state": {"method": "r²SCAN", "program": "our DFT code", "energy_above_hull_meV_per_atom": 0, "magnetic_order": "none"}, "notes_on_the_results": {"notes": ["Within 1.5 eV of the Fermi level the density of states, per eV and atom and averaged over about 0.1 eV, is highest (0.82) at −0.75 eV. It stays above half of that from −0.88 to +1.03 eV. Within 1.5 eV of the Fermi level it is lowest (0.16) at −1.05 eV.", "The remaining notes are on the crystal's structure and ground state.", "Learned potentials relaxed some other structures of this formula and put them higher, and DFT didn't calculate them, so one may still be lower."]}, "run_times": {"this_property": ["Our DFT code, r²SCAN single point with density of states (4 atoms, 10×10×10 k-mesh, 18×18×18 k-mesh for the density of states): 7 s on 4 vCPUs (AMD EPYC)."]}}